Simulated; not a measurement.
{"formula": "Na3MgHP2O8", "space_group": "P-1", "property": "effective masses", "method": {"name": "r²SCAN without spin–orbit coupling or phonons, as the bare bands' conductivity masses, averaged over each edge's carriers at 300 K", "program": "The DFT code and BoltzTraP2 26.3.1", "known_error": "We have no test on bands as narrow as its holes', whose masses depend strongly on the functional, and whose real carriers often hop as small polarons, while in our tests the electrons' masses of 12 semiconductors were 8% off HSE06's."}, "notes": ["A carrier's mass is the harmonic mean over directions.", "The distance to the next band is the least at one k-point, among the states within 0.1 eV of the edge.", "The remaining notes are on the crystal's structure and ground state.", "The gap in r²SCAN is typically 20 to 30% too narrow, by our tests."], "values": {"electron_mass_mₑ": 0.5, "electron_masses_by_direction_mₑ": {"at 16° from [101]": 0.48, "at 19° from [1−1−1]": 0.5, "at 10° from [110]": 0.52}, "electron_density_of_states_mass_mₑ": 0.49, "effective_density_of_conduction_states_at_300_K_per_cm3": 8.6e+18, "conduction_bottom_at": "Γ", "distance_to_the_next_conduction_band_eV": 3.09, "hole_mass_mₑ": 3.1, "hole_masses_by_direction_mₑ": {"at 4° from [110]": 1.6, "at 6° from [1−10]": 3.2, "at 4° from the normal to the ab plane": 37}, "hole_density_of_states_mass_mₑ": 5.2, "effective_density_of_valence_states_at_300_K_per_cm3": 3e+20, "valence_top_at": "Γ", "distance_to_the_next_valence_band_eV": 0.01}, "structure": {"cell": {"a": 5.148, "b": 5.196, "c": 6.806, "alpha": 90.42, "beta": 91.74, "gamma": 117.17}, "sites": [["Na", "1a", 0, 0, 0], ["Na", "2i", 0.3375, 0.7029, 0.713], ["Mg", "1b", 0, 0, 0.5], ["H", "1c", 0, 0.5, 0], ["P", "2i", 0.3384, 0.6451, 0.2568], ["O", "2i", 0.2114, 0.3177, 0.2887], ["O", "2i", 0.2146, 0.783, 0.4006], ["O", "2i", 0.2414, 0.6863, 0.0428], ["O", "2i", 0.3269, 0.2078, 0.7275]], "relaxed_in": "r²SCAN", "starting_structure": "a measured one from the Crystallography Open Database"}, "ground_state": {"method": "r²SCAN", "program": "dft", "energy_above_hull_meV_per_atom": 0, "magnetic_order": "none"}, "run_times": {"this_property": ["r²SCAN single point with band energies, 5 runs (15 atoms, 75 k-points): from 7 s (bands at 320 k-points) to 12 s (bands at 264 k-points) on 16 vCPUs (AMD EPYC), summing to 50 s.", "BoltzTraP2, band interpolation and Boltzmann transport (15 atoms, 5 bands, 695 irreducible k-points): 9 s on 4 vCPUs (AMD EPYC).", "Together these used 14 vCPU-minutes."]}}